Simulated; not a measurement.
{"formula": "SrSnS3", "space_group": "Pnma", "property": "point defect", "of": {"defect": "Sn on S's site", "site": ["S", "4c", 0.4737, 0.25, 0.1043]}, "method": {"name": "DD-RSH-CAM supercell at one k-point, with the atoms held where r²SCAN left them after a search in PBEsol, and corrected for its size", "program": "VASP 6.6.1, with our DFT code for the band gap and the permittivities, and pydefect 0.10.1 for the correction"}, "notes": ["VASP then ran DD-RSH-CAM on seven of the defect's structures and on the perfect cell, with the atoms held. Those are the states that were stable in r²SCAN or might become so, and the hybrid hasn't tested any other charge. The valence-band top is the perfect cell's highest level, moved by r²SCAN's step from its k-point to the true top, and the gap of 1.9 eV is DD-RSH-CAM's by our DFT code. These values leave out spin–orbit coupling, which hardly changes the ground state's gap. DD-RSH-CAM's share of exact exchange falls from 100% at short range to 14% at long range, which is the inverse of the crystal's electronic permittivity, and is half way between at 0.4 Å.", "The remaining notes are on the crystal's structure and ground state.", "The gap in r²SCAN is typically 20 to 30% too narrow, by our tests."], "caution": "Some of these results are doubtful; see the notes after them.", "structure": {"cell": {"a": 8.336, "b": 3.888, "c": 14.179}, "sites": [["Sr", "4c", 0.0754, 0.25, 0.1769], ["Sn", "4c", 0.3278, 0.25, 0.9422], ["S", "4c", 0.2039, 0.25, 0.785], ["S", "4c", 0.3472, 0.25, 0.5047], ["S", "4c", 0.4737, 0.25, 0.1043]], "relaxed_in": "r²SCAN", "starting_structure": "a calculated one from the Materials Project"}, "values": {"host_band_gap_eV": 1.92, "stable_charges": null, "transition_levels": [{"charges": "+4/+2", "above_valence_band_eV": 0.94, "below_conduction_band_eV": 0.98}, {"charges": "+2/+1", "above_valence_band_eV": 1.07, "below_conduction_band_eV": 0.85}, {"charges": "+1/-1", "above_valence_band_eV": null, "below_conduction_band_eV": null}, {"charges": "-1/-2", "above_valence_band_eV": 1.72, "below_conduction_band_eV": 0.21}]}, "ground_state": {"method": "r²SCAN", "program": "our DFT code", "energy_above_hull_meV_per_atom": 4, "magnetic_order": "none"}, "notes_on_the_results": {"notes": ["Charges from +4 to −2 were calculated, in a supercell of 80 atoms whose images lie 11.4 Å apart. There, at one mean-value k-point, away from Γ, VASP relaxed 26 defect structures with PBEsol, and then, with r²SCAN, the best at each charge that the defect held. A relaxation stops, often at its first step in the second functional, once it is predicted to gain under 4 meV more in the first or 8 meV in the second, and that gain is counted. One that runs out of steps may have up to 50 meV left. The size correction (after Kumagai and Oba) uses a static permittivity of 14 to 20 by axis. Of three sites it is on the one that is lowest at a charge of −2, by 0.27 and 1.05 eV in PBEsol. Its other charges were started only there, and on another site its levels may differ.", "At a charge of 0 it was run only without spin, between two states that have spin. So a lower state there may have been missed, and the level that skips it isn't settled.", "As the Fermi level rises through the gap, the defect's charge seems to go from +4 to +2, then +1, then −1, then −2. (+4/+2) lies 0.94 eV above the valence-band top and 0.98 eV below the conduction-band bottom. It takes more than one electron at once, but there the charge +3 lies 0.08 eV higher, so near that a negative U isn't shown. (+2/+1) lies 1.07 eV above the valence-band top and 0.85 eV below the conduction-band bottom. (+1/−1) isn't settled, and came out 1.53 eV above the valence-band top and 0.39 eV below the conduction-band bottom. It takes more than one electron at once (negative U), and there the charge 0 lies 0.11 eV higher. (−1/−2) lies 1.72 eV above the valence-band top and 0.21 eV below the conduction-band bottom.", "Counting from the valence-band top, the study from r²SCAN's energies, in HSE06's gap of 1.6 eV, has (+4/+2) at 0.69 eV; (+2/+1) at 0.91 eV; (+1/−1) at 1.31 eV; (−1/−2) at 1.56 eV. That puts (+4/+2) 0.92 eV, (+2/+1) 0.70 eV, (+1/−1) 0.30 eV and (−1/−2) 0.05 eV below HSE06's conduction-band bottom.", "At a charge of −2, it has 3 Sn at 2.71 to 3.01 Å, 2 S at 2.90 to 2.94 Å and 2 Sr at 3.21 to 3.68 Å, where S had 3 Sn at 2.60 to 2.64 Å and 2 Sr at 3.22 to 3.48 Å, and lies 0.7 Å off the site, and one Sn atom has moved 0.8 Å off its site. At a charge of −1, with one unpaired electron and 48% of the atoms' spin on two Sn and one S, it has 3 Sn at 2.70 to 3.11 Å, 2 S at 2.76 to 2.98 Å and 2 Sr at 3.27 to 3.71 Å, where S had 3 Sn at 2.60 to 2.64 Å and 2 Sr at 3.22 to 3.48 Å, and lies 0.6 Å off the site, and one Sn atom has moved 0.8 Å off its site. At a charge of +1, with one unpaired electron and 61% of the atoms' spin on two Sn and one S, it has 2 S at 2.53 to 2.84 Å, 2 Sn at 2.77 to 2.83 Å and 1 Sr at 3.32 Å, where S had 3 Sn at 2.60 to 2.64 Å and 2 Sr at 3.22 to 3.48 Å (of which 1 Sr is now 3.59 Å away and 1 Sn is now 3.83 Å away), and lies 0.9 Å off the site. At a charge of +2, it has 2 S at 2.57 Å, 1 Sn at 2.81 Å and 2 Sr at 3.34 to 3.39 Å, where S had 3 Sn at 2.60 to 2.64 Å and 2 Sr at 3.22 to 3.48 Å (of which 2 Sn are now 3.23 to 3.73 Å away), and lies 0.9 Å off the site. At a charge of +4, it has 3 S at 2.51 to 2.77 Å and 2 Sr at 3.22 to 3.36 Å, where S had 3 Sn at 2.60 to 2.64 Å and 2 Sr at 3.22 to 3.48 Å (of which 3 Sn are now 3.37 to 3.85 Å away), and lies 1.1 Å off the site, and one S atom has moved 0.9 Å towards the defect's site.", "That near the conduction-band bottom, and at so high a charge, (−1/−2) may not lie in the gap at all, given the error of the correction for the cell's size. Not every starting structure settled in the search for a distortion that traps an electron at a charge of +2, so a lower state at a charge of +1 may have been missed.", "No charge more positive than +4 was calculated, though it may reach one, so a level may be missing. Only the nearest neighbours are listed, so longer bonds may be left out."], "on_the_method": {"known_error": "This sort of defect wasn't checked systematically, but donors' levels deeper than 0.1 eV were 0.4 eV from measured ones on average, and anion vacancies' 0.2 eV."}}, "run_times": {"this_property": ["Our DFT code, r²SCAN DFPT permittivity and Born charges with their ground state (20 atoms, 60 k-points, further k-points of its own for the field's response): 56 s on 16 vCPUs (AMD EPYC).", "Our DFT code, RPA@r²SCAN dielectric matrix at one q-point with its ground state (20 atoms, 2 k-points, 1,917 empty bands, 150 eV screening cutoff): 73 s on 16 vCPUs (AMD EPYC).", "Our DFT code, DD-RSH-CAM single point (20 atoms, 32 k-points): 2.6 min on 32 vCPUs (Intel Xeon).", "Our DFT code, DD-RSH-CAM's screened stand-in single point with band energies (20 atoms, 32 k-points, bands at 4 k-points): 1.7 min on 32 vCPUs (AMD EPYC).", "Our DFT code, r²SCAN single point (20 atoms, 24 k-points): 17 s on 4 vCPUs (AMD EPYC).", "Our DFT code, HSE06 single point with band energies (20 atoms, 32 k-points, bands at 4 k-points): 2.6 min on 32 vCPUs (AMD EPYC).", "Our DFT code, r²SCAN single point with band energies (20 atoms, 42 k-points, bands at 4 k-points): 23 s on 4 vCPUs (AMD EPYC).", "Our DFT code, r²SCAN DFPT Γ-point phonons, permittivity and Born charges with their ground state (20 atoms, 60 k-points, further k-points of its own for the field's response): 1.7 min on 16 vCPUs (AMD EPYC).", "pydefect, finite-size charge corrections, 38 runs: 2 to 4 s each on 4 vCPUs, summing to 1.7 min.", "Its runs, timed or not, include those on the perfect crystal, and the semilocal search for the defect's structures."]}}